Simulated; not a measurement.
{"material": "amorphous Zr₁O₁.₇₁N₀.₁₉ on monolayer WSe₂", "family": "amorphous insulators on monolayer channels", "design": {"channel": "WSe2", "host": "Zr", "guest": null, "share": 0.4, "nitrogen": 0.1}, "what": "one periodic stack of amorphous Zr₁O₁.₇₁N₀.₁₉ and monolayer WSe₂, with two interfaces", "formula": "W12Zr41H8N8O74Se24", "method": "A stack is periodic, with one perfect trigonal prismatic sheet of 12 formula units between the two faces of a film of the insulator. The film was melted and quenched alone by the learned potential PET-MAD, with every mass set to 25 u, and four hydrogens on each face, which extra anions balance (two H₂O in an oxide). Restraints kept it within 21 Å, the anions apart, and each hydrogen on an anion near its face. That potential, with D3's dispersion, laid the sheet on the film and set the stack's height. Then r²SCAN+rVV10 relaxed its atoms for up to about eight steps at Γ, and r²SCAN at one other k-point lined up the sheet and the film's middle by the potentials at their atoms. The insulator's edges are medians over 6 cells of the glass alone, which PET-MAD quenched and r²SCAN relaxed. They are from PBE0 with 1/ε∞ of exact exchange, in one snapshot of PET-MAD's zero-point and 300 K vibrations. The sheet is cut from the 2H crystal, as r²SCAN+rVV10 relaxes that. Its edges are the free sheet's in HSE06, each moved as spin–orbit coupling moves r²SCAN's. The code is our DFT code, but for the crystal, the spin–orbit shifts and the glass's ε∞, which are VASP's.", "check_against_measurements": {"summary": "This method failed its check, against 20 barriers for holes by photoemission on MoS₂ and WS₂ of one or more layers. A change of insulator was 1.31 eV off (root mean square), where 0.5 was allowed and predicting no change gives 1.28. The values were 1.0 eV off, and the worst, one each of TiO₂ and ZnO, 2.5 eV. Three changes of channel on silica were 0.95 eV off, against 0.57. Six conduction edges by internal photoemission were from 0.4 eV too low to 1.4 eV too high. These figures are from before hydrogen was tethered to the anions in the melt. The channel's gap, which the barrier for electrons subtracts, is unchecked, as are the density, the permittivity and the bonds.", "properties": {}}, "caveats": ["The barriers rest on the dipoles of the film's faces, which the potential and the assumed amount of hydrogen set, and the standard errors leave that out. The potential feels no long-range field, and nothing keeps a film unpolarised. So a stack's barriers are for the film's middle, between faces whose own can differ by 2 eV. An insulator that is grown on a sheet may meet it quite differently, and its screening of the sheet's gap isn't included.", "A stack has a gap if r²SCAN gives it over 0.3 eV at its one k-point. The others are averaged in, and the mean is unsound if they are the majority.", "By our own rule, a cell is partly crystallised if its cations' strongest Bragg peak is over half a perfect crystal's. Glassy ones have 0.15 to 0.4 of it, and some lie between.", "The hybrid's gaps of these glasses can miss those of real films by about 2 eV either way. Silica's is 9.9 eV against a measured 8.9 (Afanas'ev and Stesmans, 2000).", "The quick quench leaves defects in some films, such as molecules of water, or silicon with under four anions."], "this_stack": {"electron_barrier_ev": 0.759, "hole_barrier_ev": 2.216, "r2scan_gap_at_one_k_point_ev": 2.275}, "mean_of_all_stacks": {"electron_barrier_ev": 0.784, "hole_barrier_ev": 2.19, "percent_with_a_gap": 100.0}, "partly_crystallised": false, "strongest_bragg_peak_of_the_cations": 0.295, "closest_pair_across_without_hydrogen": {"atoms": "Se–O", "angstrom": 2.93}, "hydrogens_on_no_anion": 0, "oxygens_with_two_or_more_hydrogens": 2, "quench_ps": 15.0, "structure_from_learned_potential": {"lattice_angstrom": [[11.424, 0.0, 0.0], [-5.712, 9.894, 0.0], [0.0, 0.0, 23.848]], "sites_fractional": [["W", 0.1714, 0.6652, 0.0603], ["Se", 0.8385, 0.3311, 0.9907], ["Se", 0.8369, 0.3307, 0.1307], ["W", 0.3392, 0.998, 0.0606], ["Se", 0.0044, 0.6645, 0.9907], ["Se", 0.0051, 0.6649, 0.1303], ["W", 0.1721, 0.1653, 0.0618], ["Se", 0.8386, 0.8309, 0.9903], ["Se", 0.8359, 0.8302, 0.1286], ["W", 0.3396, 0.4988, 0.0617], ["Se", 0.0071, 0.1652, 0.9913], ["Se", 0.0034, 0.1631, 0.1307], ["W", 0.5066, 0.8313, 0.0591], ["Se", 0.1705, 0.4967, 0.9926], ["Se", 0.171, 0.4985, 0.1305], ["W", 0.5057, 0.3315, 0.0618], ["Se", 0.1718, 0.9991, 0.9917], ["Se", 0.172, 0.9968, 0.1306], ["W", 0.6703, 0.6637, 0.0599], ["Se", 0.3392, 0.332, 0.993], ["Se", 0.3389, 0.3321, 0.1317], ["W", 0.8377, 0.9981, 0.0599], ["Se", 0.5038, 0.6627, 0.99], ["Se", 0.5064, 0.6665, 0.1304], ["W", 0.6715, 0.1646, 0.0604], ["Se", 0.338, 0.8314, 0.9901], ["Se", 0.3412, 0.8308, 0.1282], ["W", 0.8379, 0.4974, 0.0607], ["Se", 0.5042, 0.1651, 0.9911], ["Se", 0.5052, 0.1636, 0.131], ["W", 0.0044, 0.8305, 0.0606], ["Se", 0.6709, 0.4963, 0.9908], ["Se", 0.6725, 0.4994, 0.1308], ["W", 0.003, 0.3296, 0.0612], ["Se", 0.6724, 0.9992, 0.9896], ["Se", 0.6713, 0.9974, 0.1297], ["O", 0.9495, 0.9493, 0.5619], ["N", 0.0879, 0.5793, 0.6782], ["O", 0.3737, 0.0459, 0.7682], ["Zr", 0.3123, 0.153, 0.7112], ["O", 0.2409, 0.4329, 0.7704], ["N", 0.1451, 0.0995, 0.3092], ["O", 0.2311, 0.8721, 0.3597], ["O", 0.993, 0.2335, 0.3586], ["Zr", 0.7123, 0.4113, 0.3672], ["O", 0.3252, 0.182, 0.5194], ["O", 0.5616, 0.1987, 0.5337], ["O", 0.9326, 0.3657, 0.7343], ["Zr", 0.1341, 0.7844, 0.6672], ["O", 0.126, 0.9748, 0.6822], ["N", 0.4072, 0.3025, 0.7744], ["Zr", 0.2888, 0.8349, 0.802], ["Zr", 0.6158, 0.3016, 0.7842], ["O", 0.2324, 0.2006, 0.8824], ["O", 0.3255, 0.3921, 0.3392], ["O", 0.0228, 0.2085, 0.7432], ["O", 0.2602, 0.2964, 0.6724], ["Zr", 0.1655, 0.4111, 0.3543], ["Zr", 0.7874, 0.1583, 0.3885], ["Zr", 0.9538, 0.5476, 0.7562], ["O", 0.2098, 0.4509, 0.4326], ["O", 0.5348, 0.4067, 0.5633], ["Zr", 0.1192, 0.4056, 0.6992], ["Zr", 0.5981, 0.8328, 0.3283], ["O", 0.1293, 0.1974, 0.5515], ["O", 0.6886, 0.6836, 0.3766], ["Zr", 0.4944, 0.3031, 0.4707], ["O", 0.5464, 0.2262, 0.7028], ["Zr", 0.0665, 0.4602, 0.4773], ["O", 0.563, 0.7355, 0.4739], ["Zr", 0.0793, 0.6739, 0.3632], ["O", 0.6641, 0.2088, 0.3516], ["O", 0.1522, 0.0925, 0.7782], ["Zr", 0.0034, 0.0555, 0.3688], ["Zr", 0.7106, 0.8772, 0.6296], ["O", 0.8157, 0.9992, 0.7886], ["Zr", 0.6096, 0.325, 0.6246], ["O", 0.0216, 0.7178, 0.2907], ["O", 0.1958, 0.9459, 0.5492], ["O", 0.4379, 0.6623, 0.3533], ["O", 0.9561, 0.8566, 0.3539], ["Zr", 0.8555, 0.7587, 0.4294], ["O", 0.9196, 0.4923, 0.5239], ["O", 0.7706, 0.2968, 0.5967], ["Zr", 0.8833, 0.7531, 0.5615], ["O", 0.3808, 0.1791, 0.6252], ["N", 0.526, 0.3811, 0.382], ["O", 0.5167, 0.0466, 0.6308], ["O", 0.4605, 0.4663, 0.4737], ["O", 0.9329, 0.9616, 0.4492], ["O", 0.7469, 0.4982, 0.76], ["Zr", 0.7394, 0.626, 0.6951], ["O", 0.1637, 0.5781, 0.5531], ["Zr", 0.8639, 0.2042, 0.7899], ["N", 0.7963, 0.8305, 0.7073], ["Zr", 0.3338, 0.1277, 0.8446], ["Zr", 0.976, 0.0081, 0.721], ["Zr", 0.9515, 0.4785, 0.6082], ["O", 0.5582, 0.9366, 0.4036], ["Zr", 0.397, 0.0376, 0.5679], ["O", 0.955, 0.7067, 0.7142], ["O", 0.9017, 0.3594, 0.4227], ["O", 0.3253, 0.5618, 0.6798], ["O", 0.5167, 0.766, 0.5807], ["O", 0.6945, 0.7748, 0.2727], ["Zr", 0.3247, 0.6524, 0.6099], ["O", 0.0274, 0.336, 0.6244], ["O", 0.2735, 0.8482, 0.2431], ["Zr", 0.1662, 0.7594, 0.5225], ["N", 0.7106, 0.7006, 0.6076], ["O", 0.1385, 0.6582, 0.4482], ["O", 0.5906, 0.8883, 0.6926], ["Zr", 0.5779, 0.9106, 0.4921], ["Zr", 0.4172, 0.4622, 0.73], ["O", 0.719, 0.1127, 0.4676], ["Zr", 0.3216, 0.3077, 0.586], ["O", 0.5317, 0.236, 0.858], ["O", 0.2811, 0.813, 0.6033], ["Zr", 0.511, 0.0158, 0.7134], ["O", 0.7464, 0.6596, 0.4996], ["O", 0.5845, 0.6317, 0.7576], ["O", 0.115, 0.6551, 0.8035], ["O", 0.3954, 0.897, 0.5074], ["O", 0.7916, 0.9946, 0.3553], ["Zr", 0.4882, 0.5423, 0.3948], ["O", 0.992, 0.2503, 0.852], ["O", 0.739, 0.9994, 0.5589], ["Zr", 0.942, 0.1496, 0.5776], ["Zr", 0.1548, 0.9323, 0.2875], ["O", 0.0182, 0.8026, 0.4853], ["O", 0.3589, 0.5011, 0.5733], ["O", 0.7917, 0.5028, 0.6421], ["Zr", 0.5563, 0.6107, 0.54], ["O", 0.8844, 0.6067, 0.3917], ["O", 0.2818, 0.4641, 0.8733], ["O", 0.824, 0.368, 0.8257], ["O", 0.271, 0.9337, 0.8653], ["O", 0.9699, 0.8696, 0.2388], ["O", 0.8927, 0.0587, 0.6542], ["O", 0.7348, 0.5106, 0.2949], ["O", 0.9496, 0.2792, 0.5183], ["O", 0.1243, 0.5477, 0.3267], ["O", 0.3056, 0.8464, 0.7132], ["O", 0.0187, 0.7007, 0.5925], ["O", 0.6629, 0.1423, 0.769], ["Zr", 0.1599, 0.264, 0.8207], ["N", 0.4828, 0.8567, 0.8016], ["Zr", 0.7669, 0.2906, 0.508], ["O", 0.4112, 0.1288, 0.4158], ["Zr", 0.4426, 0.0052, 0.3609], ["O", 0.1768, 0.143, 0.4214], ["Zr", 0.3265, 0.2104, 0.355], ["Zr", 0.6477, 0.8324, 0.7629], ["O", 0.6925, 0.3784, 0.4569], ["O", 0.5499, 0.4572, 0.6725], ["N", 0.3797, 0.0962, 0.2985], ["O", 0.4975, 0.9172, 0.2957], ["Zr", 0.115, 0.039, 0.5], ["Zr", 0.8206, 0.7104, 0.2956], ["H", 0.4375, 0.141, 0.2639], ["H", 0.9485, 0.9389, 0.2299], ["H", 0.3662, 0.874, 0.2594], ["H", 0.2206, 0.7508, 0.2423], ["H", 0.2536, 0.4671, 0.9116], ["H", 0.2695, 0.5292, 0.8522], ["H", 0.5294, 0.9232, 0.8344], ["H", 0.8282, 0.3794, 0.8659]]}, "structure_after_r2scan": {"lattice_angstrom": [[11.424, 0.0, 0.0], [-5.712, 9.894, 0.0], [0.0, 0.0, 23.848]], "sites_fractional": [["W", 0.1434, 0.5337, 0.0628], ["Se", 0.8092, 0.2011, 0.9918], ["Se", 0.8094, 0.1998, 0.1325], ["W", 0.3102, 0.8679, 0.0625], ["Se", 0.9768, 0.5337, 0.9925], ["Se", 0.9768, 0.5336, 0.133], ["W", 0.1436, 0.0339, 0.0628], ["Se", 0.8095, 0.6994, 0.9928], ["Se", 0.8095, 0.7005, 0.133], ["W", 0.3109, 0.3663, 0.0631], ["Se", 0.977, 0.0339, 0.9921], ["Se", 0.9757, 0.036, 0.1309], ["W", 0.4771, 0.6999, 0.0624], ["Se", 0.1441, 0.3666, 0.9935], ["Se", 0.1429, 0.3665, 0.1326], ["W", 0.4783, 0.2005, 0.0636], ["Se", 0.1423, 0.8667, 0.9926], ["Se", 0.1431, 0.8673, 0.1322], ["W", 0.6431, 0.5333, 0.0631], ["Se", 0.3124, 0.1991, 0.9939], ["Se", 0.3104, 0.1997, 0.1337], ["W", 0.8093, 0.8667, 0.0623], ["Se", 0.4766, 0.5323, 0.9926], ["Se", 0.4767, 0.534, 0.1332], ["W", 0.6434, 0.0335, 0.0621], ["Se", 0.3102, 0.7013, 0.9928], ["Se", 0.3107, 0.7007, 0.1323], ["W", 0.8101, 0.3672, 0.0628], ["Se", 0.4768, 0.0345, 0.9924], ["Se", 0.4779, 0.0331, 0.1328], ["W", 0.9761, 0.7, 0.0629], ["Se", 0.6436, 0.3672, 0.9931], ["Se", 0.6445, 0.3678, 0.1336], ["W", 0.9756, 0.201, 0.0618], ["Se", 0.643, 0.8664, 0.992], ["Se", 0.6431, 0.867, 0.1325], ["O", 0.9535, 0.9815, 0.5615], ["N", 0.0945, 0.6166, 0.6777], ["O", 0.3799, 0.0848, 0.7682], ["Zr", 0.3182, 0.1922, 0.7105], ["O", 0.2485, 0.472, 0.769], ["N", 0.1548, 0.1292, 0.3085], ["O", 0.2424, 0.9062, 0.3579], ["O", 0.0015, 0.2653, 0.3596], ["Zr", 0.7258, 0.4432, 0.3684], ["O", 0.3316, 0.2168, 0.5188], ["O", 0.5676, 0.2326, 0.5328], ["O", 0.9395, 0.4033, 0.7338], ["Zr", 0.1417, 0.8216, 0.6668], ["O", 0.1348, 0.0134, 0.6847], ["N", 0.4162, 0.3431, 0.7735], ["Zr", 0.2952, 0.8772, 0.8026], ["Zr", 0.621, 0.3391, 0.7844], ["O", 0.2493, 0.2585, 0.8823], ["O", 0.3375, 0.4248, 0.3392], ["O", 0.0296, 0.2482, 0.7432], ["O", 0.2672, 0.3338, 0.6717], ["Zr", 0.1748, 0.4413, 0.352], ["Zr", 0.7957, 0.1891, 0.3887], ["Zr", 0.9609, 0.586, 0.7555], ["O", 0.2123, 0.481, 0.4309], ["O", 0.5407, 0.4409, 0.563], ["Zr", 0.1257, 0.4427, 0.6982], ["Zr", 0.6099, 0.8649, 0.3266], ["O", 0.1351, 0.2304, 0.5516], ["O", 0.6992, 0.7149, 0.3756], ["Zr", 0.501, 0.3357, 0.4696], ["O", 0.5529, 0.262, 0.7027], ["Zr", 0.0728, 0.4952, 0.4754], ["O", 0.5734, 0.7715, 0.4736], ["Zr", 0.0917, 0.708, 0.3622], ["O", 0.6712, 0.2388, 0.3523], ["O", 0.1616, 0.1368, 0.7804], ["Zr", 0.0118, 0.0869, 0.3679], ["Zr", 0.719, 0.914, 0.6289], ["O", 0.8252, 0.037, 0.7873], ["Zr", 0.616, 0.3604, 0.6245], ["O", 0.0337, 0.7514, 0.2897], ["O", 0.2025, 0.9808, 0.5499], ["O", 0.4494, 0.6947, 0.3517], ["O", 0.9637, 0.888, 0.3533], ["Zr", 0.8652, 0.7919, 0.4286], ["O", 0.9264, 0.5277, 0.5232], ["O", 0.7775, 0.332, 0.5959], ["Zr", 0.8895, 0.7861, 0.5611], ["O", 0.3867, 0.215, 0.6248], ["N", 0.5365, 0.4117, 0.3814], ["O", 0.5239, 0.0845, 0.6306], ["O", 0.4691, 0.5005, 0.4724], ["O", 0.9402, 0.9952, 0.4483], ["O", 0.753, 0.5346, 0.7592], ["Zr", 0.746, 0.6623, 0.6948], ["O", 0.1721, 0.6139, 0.5511], ["Zr", 0.869, 0.2425, 0.7893], ["N", 0.8024, 0.8682, 0.7064], ["Zr", 0.3369, 0.1707, 0.8439], ["Zr", 0.9813, 0.0467, 0.7218], ["Zr", 0.9581, 0.5147, 0.6075], ["O", 0.5679, 0.9701, 0.4036], ["Zr", 0.4041, 0.073, 0.5677], ["O", 0.9608, 0.7439, 0.7128], ["O", 0.9033, 0.3937, 0.4209], ["O", 0.3322, 0.5985, 0.6779], ["O", 0.526, 0.8025, 0.5799], ["O", 0.7047, 0.805, 0.2718], ["Zr", 0.3333, 0.6888, 0.6079], ["O", 0.0334, 0.3728, 0.6237], ["O", 0.2927, 0.8854, 0.2404], ["Zr", 0.1752, 0.7955, 0.5217], ["N", 0.7173, 0.735, 0.6074], ["O", 0.1466, 0.6933, 0.4473], ["O", 0.5999, 0.928, 0.692], ["Zr", 0.5854, 0.9453, 0.4916], ["Zr", 0.4247, 0.5021, 0.7288], ["O", 0.7264, 0.1479, 0.4678], ["Zr", 0.3277, 0.3427, 0.5849], ["O", 0.5355, 0.2728, 0.8575], ["O", 0.2885, 0.8481, 0.6032], ["Zr", 0.5164, 0.0525, 0.7135], ["O", 0.7547, 0.6951, 0.4991], ["O", 0.5917, 0.6701, 0.7568], ["O", 0.1213, 0.6971, 0.8024], ["O", 0.4015, 0.9312, 0.5071], ["O", 0.801, 0.0271, 0.3539], ["Zr", 0.4997, 0.5743, 0.393], ["O", 0.9941, 0.2852, 0.8521], ["O", 0.7467, 0.0374, 0.5591], ["Zr", 0.9485, 0.1863, 0.577], ["Zr", 0.1659, 0.9629, 0.2846], ["O", 0.0272, 0.8382, 0.4851], ["O", 0.3667, 0.5367, 0.5722], ["O", 0.7985, 0.5379, 0.6418], ["Zr", 0.5642, 0.645, 0.5389], ["O", 0.8967, 0.6428, 0.391], ["O", 0.2702, 0.5132, 0.8739], ["O", 0.8316, 0.4077, 0.8248], ["O", 0.2737, 0.9764, 0.8647], ["O", 0.9779, 0.8995, 0.2378], ["O", 0.9018, 0.0968, 0.654], ["O", 0.7484, 0.541, 0.2959], ["O", 0.9572, 0.315, 0.517], ["O", 0.1329, 0.5787, 0.3267], ["O", 0.3118, 0.8852, 0.7132], ["O", 0.0278, 0.7363, 0.5918], ["O", 0.6692, 0.1804, 0.769], ["Zr", 0.1658, 0.3088, 0.8213], ["N", 0.4913, 0.9017, 0.799], ["Zr", 0.773, 0.3262, 0.5075], ["O", 0.4194, 0.1602, 0.4152], ["Zr", 0.4552, 0.0401, 0.3599], ["O", 0.1859, 0.1735, 0.4203], ["Zr", 0.3367, 0.2418, 0.3535], ["Zr", 0.6551, 0.8708, 0.7629], ["O", 0.7009, 0.4186, 0.4584], ["O", 0.5571, 0.4927, 0.672], ["N", 0.391, 0.1296, 0.2971], ["O", 0.5124, 0.9527, 0.295], ["Zr", 0.1218, 0.0727, 0.4995], ["Zr", 0.831, 0.7403, 0.2949], ["H", 0.4508, 0.176, 0.2631], ["H", 0.953, 0.9668, 0.2295], ["H", 0.3847, 0.9119, 0.2578], ["H", 0.2426, 0.7881, 0.237], ["H", 0.255, 0.5009, 0.9138], ["H", 0.2382, 0.5731, 0.862], ["H", 0.5396, 0.9667, 0.8318], ["H", 0.842, 0.4225, 0.8648]]}, "definitions": "The barrier for holes is the channel's valence edge less the insulator's, and that for electrons is the insulator's conduction edge less the channel's. By our own rule, the glass's valence edge passes over one filled level for every 20 anions, which in oxides usually puts it 0.2 to 0.7 eV under the highest, and with nitrogen can put it further. Its conduction edge passes over up to as many empty levels that are spread over fewer than ten atoms.", "run_times": ["r²SCAN and HSE06 on the channel in our DFT code, 2 runs (3 to 12 atoms): 24 to 45 s each on 16 vCPUs (AMD EPYC, Intel Xeon).", "melt, quench and vibrations of the glass with PET-MAD, 6 runs (99 atoms): 1,173 to 2,043 s each on 4 vCPUs (AMD EPYC, Intel Xeon).", "r²SCAN relaxation of the glass in our DFT code, 6 runs (99 atoms): 108 to 392 s each on 16 vCPUs (AMD EPYC).", "levels of the glass in our DFT code, once with HSE06 and twice with dielectric-dependent PBE0, 6 runs (99 atoms): 217 to 528 s each on 16 vCPUs (AMD EPYC, Intel Xeon).", "melt and quench of the film with PET-MAD, 16 runs (131 atoms): 1,052 to 2,752 s each on 4 vCPUs (AMD EPYC, Intel Xeon).", "relaxation of the sheet on the film with PET-MAD and D3, 16 runs (167 atoms): 321 to 885 s each on 4 vCPUs (AMD EPYC, Intel Xeon).", "r²SCAN+rVV10 relaxation of the stack in our DFT code, 16 runs (167 atoms): 103 to 234 s each on 16 vCPUs (AMD EPYC, Intel Xeon)."]}